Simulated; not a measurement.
{"formula": "C10H10Cl2CoN2O2", "space_group": "C2/c", "property": "relaxed structure and formation energy", "method": {"name": "r²SCAN+rVV10", "program": "dft", "known_error": "On molecular and organic crystals with hydrogen in our tests, none with a Hubbard U, it put 14 formation energies 0.1 eV per atom below their measured enthalpies, and made volumes 5% too small, on average. Its competing phases and elements may have used any of our builds. Put on one zero, their energies agreed within 0.13 meV per atom in nine of ten, but about one magnetic run in fifty ended in another state."}, "notes": ["The hull is built from a list of measured and predicted phases of these elements, in the same method. Most of those were relaxed by a learned potential and then loosely by DFT, which in a few left the potential's cell as it was.", "In our tests the cohesive energies of 22 transition metals missed by 0.4 eV per atom on average, and a compound carries its elements' errors in proportion.", "The formation energy leaves out zero-point energy, which matters with so much hydrogen, and in our tests those of compounds rich in N–H bonds lay 0.06 to 0.19 eV per atom below their measured enthalpies.", "The cohesive energy is relative to free atoms, and not to free molecules.", "An organic compound can lie far above the hull and still keep, since its bonds change only over high barriers.", "The groups are judged by their atoms' distances, and leave out bonds to metals.", "A label such as H1 counts that element's sites, in the structure's order.", "Our list of phases has no other structure of this formula, so none was compared.", "Without a U, the gap in r²SCAN+rVV10 of a compound with moments on an open d shell can be several times too narrow.", "r²SCAN+rVV10 can choose the wrong magnetic order, or give one to a crystal that really has none."], "caution": "Some of these results are doubtful; see the notes after them.", "structure": {"cell": {"a": 12.905, "b": 11.083, "c": 8.557, "beta": 108.27}, "sites": [["N", "8f", 0.1726, 0.2165, 0.2425], ["H", "8f", 0.0823, 0.3738, 0.5053], ["H", "8f", 0.1002, -0.0122, 0.4382], ["H", "8f", 0.1559, 0.4002, 0.2727], ["H", "8f", 0.1829, 0.0316, 0.218], ["H", "8f", 0.204, 0.2311, 0.1487], ["Co", "4e", 0, 0.7307, 0.25], ["C", "8f", 0.0875, 0.1769, 0.4976], ["C", "8f", 0.1036, 0.2954, 0.4459], ["C", "8f", 0.1159, 0.0798, 0.4101], ["C", "8f", 0.1449, 0.3118, 0.3188], ["C", "8f", 0.159, 0.1022, 0.2867], ["O", "8f", 0.0494, 0.155, 0.6168], ["Cl", "8f", 0.1401, 0.3795, 0.9118]], "relaxed_in": "r²SCAN+rVV10", "before_relaxation": {"source": "a measured one from the Crystallography Open Database", "space_group": "C2/c", "cell": {"a": 13.185, "b": 11.229, "c": 8.73, "beta": 106.7}, "sites": [["N", "8f", 0.1704, 0.2183, 0.245], ["H", "8f", 0.0853, 0.3615, 0.4983], ["H", "8f", 0.1051, 0.0056, 0.4382], ["H", "8f", 0.1522, 0.3882, 0.2867], ["H", "8f", 0.1769, 0.043, 0.2345], ["H", "8f", 0.197, 0.235, 0.164], ["Co", "4e", 0, 0.7314, 0.25], ["C", "8f", 0.0874, 0.1793, 0.4975], ["C", "8f", 0.1028, 0.2957, 0.4462], ["C", "8f", 0.1154, 0.0838, 0.411], ["C", "8f", 0.1433, 0.3114, 0.3206], ["C", "8f", 0.1572, 0.1062, 0.2886], ["O", "8f", 0.0501, 0.1572, 0.6156], ["Cl", "8f", 0.1376, 0.3755, 0.907]]}}, "values": {"formation_energy_eV_per_atom": -0.322, "energy_above_hull_meV_per_atom": 202, "cohesive_energy_eV_per_atom": 4.89, "band_gap_eV": 1.99, "gap_is_direct": true, "least_direct_gap_eV": 1.99, "density_g_per_cm3": 1.83, "volume_Å3_per_atom": 10.76, "magnetic_order": "ferromagnetic", "kind_of_order_is_decided_in_this_method": false, "net_moment_μB_per_formula_unit": 3.0, "covalent_groups_of_non_metals_per_formula_unit": {"C5H5NO": 2}, "dimensions_of_bonding": 0, "is_polar": false, "nearest_neighbours_Å": {"N–H": 1.02, "H–C": 1.08, "C–O": 1.29, "Co–O": 1.94, "Co–Cl": 2.26}, "neighbours": {"N": "1 H at 1.02 Å and 2 C at 1.35 Å (C–N–C 122°)", "H1, H2, H3 and H4": "1 C at 1.08 Å", "H5": "1 N at 1.02 Å, facing 1 Cl at 2.54 Å (N–H···Cl 128°)", "Co": "2 O at 1.94 Å (98° apart) and 2 Cl at 2.26 Å [CoO₂Cl₂ tetrahedron, angles 98 to 115°]", "C1": "1 O at 1.29 Å and 2 C at 1.42 Å", "C2 and C3": "1 H at 1.08 Å and 2 C at 1.36 to 1.42 Å (C–C–C 120°)", "C4 and C5": "1 H at 1.08 Å, 1 N at 1.35 Å and 1 C at 1.36 to 1.37 Å (N–C–C 121°)", "O": "1 C at 1.29 Å and 1 Co at 1.94 Å (C–O–Co 128°)", "Cl": "1 Co at 2.26 Å"}, "lowest_mixture_of_other_formulas": [{"formula": "NH4Cl", "space_group": "P-43m", "share_of_atoms": 0.444, "formation_energy_eV_per_atom": -0.706, "structure_is_from": "the Materials Project"}, {"formula": "C", "share_of_atoms": 0.37}, {"formula": "H2O", "space_group": "R-3", "share_of_atoms": 0.111, "formation_energy_eV_per_atom": -1.067, "structure_is_from": "the Materials Project"}, {"formula": "Co3O4", "space_group": "Fd-3m", "share_of_atoms": 0.065, "formation_energy_eV_per_atom": -1.409, "structure_is_from": "the Materials Project"}, {"formula": "Co", "share_of_atoms": 0.009}], "energy_above_that_mixture_meV_per_atom": 202}, "measured": ["Measured at an unlisted temperature: a = 13.185 Å, b = 11.229 Å, c = 8.730 Å and β = 106.70° (Gao et al., Acta Crystallographica E, 2004; COD 2203605). The relaxed volume is 6.1% smaller. In the measured cell, the relaxed fractional coordinates put every atom but H within 0.07 Å of its measured place, and every H within 0.23 Å. A measured place of H is often rough, above all where it was found with X-rays, which hardly see H and put it too near the atom that it is bonded to."], "notes_on_the_results": {"notes": ["DFT reaches this structure both by itself and after a learned potential has taken the relaxation's first steps. No distortion of lower symmetry was looked for, except any that an order of spins or orbitals brings, so the crystal may be unstable against one.", "The lowest orders that were compared lie within 1 meV per magnetic atom of each other, so in this method the crystal would order only below about 10 K, if at all, unless other pairs of spins couple more strongly.", "Its volume ends 6% smaller than in the measured structure from which it began. The calculation leaves out thermal and zero-point expansion.", "The strongest bonds, judged by their lengths, form separate CoC₁₀O₂N₂H₁₀Cl₂ groups, and the shortest contact between those is H–H at 2.31 Å. Between atoms other than H it is N–C at 3.26 Å.", "The formation energy is relative to N₂ molecules, H₂ molecules, ferromagnetic fcc Co (lower in r²SCAN+rVV10 than its usual form), graphite, O₂ molecules and Cl₂ molecules.", "The magnetic order is undecided, since the lowest states are too close to rank with confidence.", "The band gap is direct, at a point near k = (0.33, 0, −0.54). Both edges of the gap belong to the minority spin. The valence bands are as high at the zone-boundary point k = (0.5, 0.5, −0.5), to within 0.01 eV. Here k is in the reciprocal axes of the conventional cell."]}, "run_times": {"relaxation_and_ground_state": ["The learned potential PET-OMat, first guess at the structure, which DFT may not use (54 atoms): 27 s on 4 vCPUs (Intel Xeon).", "r²SCAN+rVV10 single point, 14 runs: from 6 s (54 atoms, 12 k-points, light settings) to 19 s (54 atoms, 18 k-points, spin-polarised) on 16 vCPUs (AMD EPYC), summing to 3.0 min.", "r²SCAN+rVV10 relaxation, 5 runs (54 atoms, spin-polarised): from 17 s (18 k-points, 2 steps) to 54 s (18 k-points, 13 steps) on 16 vCPUs (AMD EPYC), summing to 2.9 min.", "r²SCAN+rVV10 single point with band energies, 3 runs (54 atoms, 75 k-points, spin-polarised): from 34 s (bands at 15 k-points) to 81 s (bands at 61 k-points) on 16 vCPUs (AMD EPYC), summing to 2.6 min.", "Together these used 2.3 vCPU-hours."]}}